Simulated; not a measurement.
{"formula": "Y2Zr4Zn3N3", "space_group": "C2/c", "property": "orbital make-up of the electronic states", "method": {"name": "r²SCAN, with Löwdin's projections of the states", "program": "our DFT code", "known_error": "In our tests on 61 crystals, our DFT code and VASP agreed within 0.05 eV on a centre and 1 point on a share nine times in ten, but another choice of orbitals often changes a share by 10 to 60% of itself, and typically moves a centre by 0.1 eV, or by 0.3 for an early metal's d and 0.7 for a metal's p."}, "notes": ["Our DFT code projects the states on free atoms' orbitals, made orthogonal by Löwdin's method, and our own script averages over energy, so counts and shares are approximate.", "A shell's centre is the mean energy of the middle 80% of its filled states, over all its element's atoms, and its marks are the means around their 10% and 90% points. Its count includes its share of the bonds, so a formally empty shell has one too.", "What a shell has below the lowest energy that is counted, as in the 2s bands of N, O and F, is left out, so its count can be short.", "In our tests against measurement (in arXiv:1505.05245 and arXiv:2007.11150), r²SCAN put the d states of Zn and Cd 1.6 to 3.2 eV too high.", "Energies are from the Fermi level, and states are counted down to −12 eV, or −17 for Zn 3d. A shell may have gaps between its marks, so its centre is a mean and needn't be a level. Weight in a distant band can pull a mark far out, and the centre too.", "Densities of states are of both spins, and are converged to about 5%, except beside narrow peaks and in dips. Those at the Fermi level are averaged over about 0.1 eV, so beside a steep edge they take in its tail.", "The rest of the states lies in shells that aren't named, such as most elements' outer s, or in no orbital, as between the atoms. Most metals' empty p shells aren't projected on, so their neighbours' counts and shares take in part of that weight.", "The d shell of Y is wide enough to take in part of the neighbours' states, so its weight in the filled states and at the Fermi level can be too high."], "structure": {"cell": {"a": 9.907, "b": 5.733, "c": 14.667, "beta": 103.22}, "sites": [["Y", "8f", 0.0446, 0.0824, 0.8888], ["Zr", "8f", 0.1104, 0.41, 0.0824], ["Zr", "8f", 0.2258, 0.4183, 0.4175], ["Zn", "4e", 0, 0.4349, 0.25], ["Zn", "8f", 0.2389, 0.1543, 0.2506], ["N", "4c", 0.25, 0.25, 0], ["N", "8f", 0.0836, 0.2511, 0.5001]], "relaxed_in": "r²SCAN", "starting_structure": "a calculated one from the Open Quantum Materials Database"}, "values": {"filled_shells": {"Y 4d": {"electrons_per_atom": 2.0, "centre_eV": -2.18, "lower_mark_eV": -5.4, "upper_mark_eV": -0.3}, "Zr 4d": {"electrons_per_atom": 2.9, "centre_eV": -2.41, "lower_mark_eV": -5.4, "upper_mark_eV": -0.4}, "Zn 3d": {"electrons_per_atom": 9.9, "centre_eV": -6.9, "lower_mark_eV": -7.2, "upper_mark_eV": -6.7}, "N 2p": {"electrons_per_atom": 4.1, "centre_eV": -4.65, "lower_mark_eV": -5.5, "upper_mark_eV": -3.6}}, "states_at_the_fermi_level_per_eV_per_atom": 0.37, "mean_states_per_eV_per_atom_in_ranges_from_the_fermi_level": {"−1.5 to 0 eV": 0.66, "−0.3 to 0 eV": 0.5, "0 to 0.3 eV": 0.32, "0 to 1.5 eV": 0.4}, "shares_at_the_fermi_level_percent": {"Zr 4d": 49, "Y 4d": 22, "N 2p": 6, "Zn 3d": 1, "the rest": 21}, "states_at_the_fermi_level_per_eV_per_atom_of_its_element": {"Y 4d": 0.5, "Zr 4d": 0.55, "Zn 3d": 0.01, "N 2p": 0.094}}, "ground_state": {"method": "r²SCAN", "program": "our DFT code", "energy_above_hull_meV_per_atom": 63, "magnetic_order": "none"}, "notes_on_the_results": {"notes": ["Within 1.5 eV of the Fermi level the density of states, per eV and atom and averaged over about 0.1 eV, is highest (1.02) at −1.15 eV. It stays above half of that from −1.43 to −0.12 eV. Within 1.5 eV of the Fermi level it is lowest (0.30) at +0.10 eV."]}, "run_times": {"this_property": ["Our DFT code, r²SCAN single point with density of states (24 atoms, 8×8×8 k-mesh, 14×14×14 k-mesh for the density of states): 9.5 min on 16 vCPUs (Intel Xeon)."]}}